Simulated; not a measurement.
{"material": "amorphous Al₅₄La₃₁Si₁₅ oxide", "nominal_atomic_percent": {"Al": 20.97, "La": 12.04, "O": 61.17, "Si": 5.83}, "how_its_cells_were_made": "The learned potential PET-MAD-S 1.6 cooled 6 melts of about 101 atoms (starting temperature 3400 to 3900 K) at 75 to 86 K/ps, with its pressure corrected to DFT's, to 45% of their starting temperature, and then to 300 K in a few ps. VASP, in r²SCAN+rVV10 without spin, then relaxed each glass's atoms and volume at 0 K. Springs kept the hot anions from pairing. So fast a quench leaves more disorder than a real glass has, and the composition may really crystallise or unmix.", "cell": "Number 3 of 6. One cell's values scatter about the glass's.", "atoms_in_the_cell": {"Al": 22, "La": 12, "O": 63, "Si": 6}, "structure": {"method": "A learned potential's quench, last relaxed in r²SCAN+rVV10 by our DFT code.", "cubic_cell_side_angstrom": 11.152, "positions_angstrom": {"Al": [[6.08, 11.06, 1.35], [0.2, 4.77, 4.94], [1.72, 9.51, 7.15], [9.44, 7.91, 1.72], [7.31, 1.76, 7.01], [6.24, 0.18, 9.17], [3.97, 7.39, 7.03], [0.14, 7.28, 5.98], [3.95, 10.51, 8.29], [0.62, 8.02, 9.02], [2.64, 0.17, 5.5], [9.2, 4.98, 2.66], [4.33, 4.14, 0.23], [3.37, 10.08, 2.93], [10.3, 1.59, 5.53], [1.44, 2.91, 0.67], [10.6, 2.55, 3.12], [1.08, 11.07, 1.07], [3.98, 2.43, 8.56], [8.71, 3.94, 8.65], [3.45, 6.97, 10.04], [2.45, 3.11, 6.46]], "La": [[8.09, 6.5, 5.82], [5.6, 5.66, 3.21], [7.37, 2.67, 0.51], [3.5, 2.03, 3.02], [0.37, 1.06, 8.96], [1.35, 6.19, 1.36], [5.85, 5.09, 8.4], [7.6, 0.94, 3.81], [9.16, 10.14, 7.11], [8.52, 6.73, 10.16], [11.14, 9.6, 3.68], [0.85, 4.98, 8.67]], "O": [[7.5, 0.36, 8.02], [5.63, 9.71, 8.71], [6.45, 9.95, 2.72], [4.91, 0.97, 8.27], [4.72, 3.42, 9.79], [1.56, 9.9, 5.43], [2.24, 2.73, 8.23], [2.62, 0.05, 7.29], [6.21, 0.52, 10.83], [8.23, 4.31, 10.31], [6.17, 2.1, 5.67], [10.34, 3.33, 8.47], [3.41, 10.85, 9.91], [3.17, 3.07, 0.95], [8.76, 8.65, 3.14], [10.17, 0.91, 3.85], [8.19, 5.51, 7.97], [8.63, 1.49, 5.93], [3.92, 11.04, 4.29], [1.56, 4.53, 6.09], [4.08, 8.42, 10.73], [3.71, 6.97, 5.38], [1.17, 1.31, 0.01], [10.89, 5.08, 3.22], [2.93, 8.45, 3.22], [9.12, 3.18, 2.3], [10.07, 8.48, 5.71], [1.9, 11.08, 2.65], [3.69, 6.28, 8.39], [7.67, 10.03, 5.02], [10.58, 10.69, 1.43], [10.39, 5.79, 6.02], [1.2, 7.66, 7.31], [3.04, 5.91, 3.07], [6.23, 7.16, 9.64], [9.01, 6.24, 1.39], [8.09, 0.24, 1.32], [7.28, 3.04, 8.15], [7.9, 5.25, 3.8], [1.69, 7.15, 10.09], [4.24, 3.35, 6.91], [5.77, 7.51, 7.15], [6.53, 7.67, 4.17], [2.37, 1.88, 5.24], [0.98, 2.66, 2.34], [10.97, 0.6, 6.75], [4.63, 3.69, 4.25], [0.88, 4.33, 10.98], [11.15, 7.94, 2.0], [4.26, 10.41, 1.33], [10.49, 6.86, 9.12], [9.59, 0.12, 10.17], [1.87, 9.66, 0.44], [5.87, 1.45, 2.26], [0.53, 9.72, 8.53], [7.96, 8.47, 8.23], [8.93, 8.96, 0.35], [10.73, 3.12, 4.85], [5.78, 4.27, 1.23], [1.15, 7.08, 4.57], [6.15, 4.86, 5.99], [3.39, 8.94, 7.6], [3.64, 5.71, 0.06]], "Si": [[5.35, 3.5, 5.66], [3.41, 9.81, 11.13], [7.28, 9.03, 3.77], [9.27, 10.6, 0.45], [6.38, 8.27, 8.46], [2.72, 7.11, 4.12]]}}, "density": {"method": "The volume that VASP's r²SCAN+rVV10 gave after the learned potential's quench.", "known_error": "It was 4% from the measured density (root mean square) in 45 oxide glasses and dense films.", "g_per_cm3": 4.11}, "thermal_conductivity": {"method": "Calculated by the harmonic theory of Allen and Feldman, in r²SCAN+rVV10 without spin, by our plane-wave PAW DFT code. That relaxed the cell's atoms again at its volume, to 0.003 eV/Å, and found its force constants by perturbation theory, at 500 eV and Γ. They were interpolated to 4×4×4 wavevectors, with the long-ranged forces of the Born charges. A mode's diffusivity sums its couplings to the others by the heat flux, and we gave that sum's delta function a Gaussian's standard deviation of 1.2 meV, which is four spacings of the lower half of the modes. The modes have Bose–Einstein statistics, and the structure is frozen at every temperature. Anharmonicity, the long free paths of sound waves, any electrons' heat and a film's interfaces are left out.", "known_error": "It usually reads low, and it failed its check on films. For about 55 bulk oxide glasses at room temperature, it gave a median 0.8 of the measured value, and 0.65 to 1.1 for eight in ten. About a quarter of those were measured as diffusivities, which we multiplied by our own heat capacities. For 19 oxide and nitride films the median was 0.8 too, but that range was 0.5 to 1.6, and it predicted the changes between one laboratory's films no better than assuming none. In–Zn and In–Ga–Zn oxides read 0.45 to 0.75, and no oxide of Hf or Zr could be checked. Other temperatures are nearly unchecked, and the cold values can be much lower still, as Si₃N₄'s was at 100 K.", "at_300_k_w_per_m_k": 0.79, "along_x_y_and_z_at_300_k_w_per_m_k": [0.758, 0.825, 0.786], "by_temperature_w_per_m_k": {"100 K": 0.385, "150 K": 0.54, "200 K": 0.652, "250 K": 0.732, "300 K": 0.79, "400 K": 0.864, "500 K": 0.908, "600 K": 0.934}}, "dielectric_response": {"method": "Perturbation theory in r²SCAN+rVV10 by our DFT code, on a shifted 2×2×2 mesh, with the ions' part from the harmonic modes at Γ. One soft mode can dominate that part in a cell.", "known_error": "These weren't themselves checked against measurements. In 356 oxide cells both constants were a median 2% above those of a method in VASP, whose static constant erred by about 25% against measured oxides. That one was 1.6 to 1.8 times too high for five of nine films with much La or Zr, and only 0.4 to 0.6 of the four highest measured constants, those of Nb₂O₅, SrTa₂O₆, LaLuO₃ and a bismuth borate.", "electronic_dielectric_constant": 3.11, "static_dielectric_constant": 13.0, "mean_born_charges_e": {"Al": 2.67, "La": 3.98, "O": -1.99, "Si": 3.15}}, "run_times": ["r²SCAN+rVV10 relaxation, perturbation theory with a field and Allen–Feldman sums in our DFT code (103 atoms): 472 s on 16 vCPUs (AMD EPYC)."]}